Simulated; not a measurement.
{"formula": "LaAg2CuF8", "space_group": "P-1", "property": "phonon spectrum", "method": {"name": "harmonic phonons by finite displacements in r²SCAN", "program": "Our DFT code for the forces and phonopy 4.13 for the interpolation, with our own scripts for the force constants and sums", "known_error": "In our tests of r²SCAN, 11 of 136 crystals with a measured structure had an imaginary mode, and in 7 crystals whose lowest mode was at 20i to 73i cm⁻¹, VASP's lay within 9 cm⁻¹ of it."}, "notes": ["The force constants are from frozen waves at 8 distinct wavevectors, on a superlattice that is at least 8 Å across. The softest waves were calculated again with more k-points.", "The electrons are smeared by 0.15 eV, which weakens any anomaly that comes from the Fermi surface.", "The zone's boundary is listed only where a wave doubles the cell.", "The forces are those of its calculated ferrimagnetic order at 0 K.", "The k-points can move a metal's low modes far: in our tests a denser mesh raised one by half in one metal, and made a large imaginary one real in another.", "The spectrum is that of this magnetic state, and weak moments that the real metal lacks could hide an instability.", "The dispersion's lines are in the reciprocal axes of the conventional cell, and run from Γ up to the wave that doubles the primitive cell. A point with * is interpolated, which is least sure for the lowest branches, and can make a real mode imaginary. On a superlattice under 10 Å across, a low mode with * can be off by half or more, as one was in our test of HfVGe.", "A negative frequency is an imaginary one.", "Wavevectors q are in the reciprocal axes of the conventional cell.", "The remaining notes are on the crystal's structure and ground state.", "Without a U, r²SCAN can turn an insulating oxide or halide with moments into a metal.", "r²SCAN can give a metal moments that are too large, or that the real one lacks, and can choose the wrong order."], "caution": "Some of these results are doubtful; see the notes after them.", "values": {"has_imaginary_modes": true, "most_imaginary_frequency_cm-1": -34, "most_imaginary_at": "q = (1/2, 0, 0)", "highest_frequency_cm-1": 548, "optical_frequencies_at_gamma_cm-1": [64, 68, 82, 83, 93, 97, 103, 106, 109, 118, 121, 157, 162, 165, 177, 193, 202, 225, 227, 235, 240, 259, 274, 278, 293, 297, 316, 316, 375, 400, 424, 479, 524], "frequencies_at_zone_boundary_cm-1": {"q = (1/2, 0, 0)": [-34, 34, 62, 67, 68, 74, 77, 84, 91, 106, 119, 128, 137, 137, 151, 162, 178, 185, 193, 202, 222, 240, 240, 253, 260, 261, 284, 288, 298, 307, 338, 348, 400, 432, 481, 524], "q = (1/2, 1/2, 1/2)": [-22, 18, 36, 66, 66, 78, 89, 104, 105, 112, 115, 130, 135, 151, 157, 169, 174, 198, 202, 211, 219, 235, 235, 261, 267, 275, 277, 286, 290, 306, 316, 364, 385, 423, 460, 544], "q = (1/2, 0, 1/2)": [-8, -3, 28, 55, 67, 76, 83, 95, 99, 108, 127, 135, 136, 142, 154, 159, 172, 191, 191, 209, 225, 231, 237, 244, 260, 262, 280, 293, 303, 313, 316, 368, 394, 430, 458, 545], "q = (1/2, 1/2, 0)": [17, 44, 51, 52, 64, 68, 69, 83, 105, 116, 123, 129, 133, 159, 168, 169, 177, 191, 201, 216, 233, 235, 245, 255, 259, 270, 272, 272, 296, 302, 334, 349, 392, 424, 483, 523], "q = (0, 0, 1/2)": [29, 34, 49, 55, 56, 75, 77, 84, 97, 104, 108, 122, 130, 137, 151, 168, 173, 182, 195, 204, 209, 213, 230, 245, 257, 273, 276, 286, 300, 308, 324, 369, 396, 428, 458, 548], "q = (0, 1/2, 1/2)": [35, 59, 60, 61, 66, 74, 76, 88, 95, 104, 111, 116, 126, 144, 149, 161, 177, 196, 203, 216, 218, 222, 235, 247, 257, 261, 268, 288, 303, 307, 317, 347, 388, 435, 460, 546], "q = (0, 1/2, 0)": [43, 55, 59, 60, 64, 65, 80, 87, 88, 106, 110, 125, 134, 134, 154, 158, 177, 183, 202, 206, 219, 233, 242, 247, 257, 263, 269, 284, 305, 309, 312, 332, 411, 432, 478, 523]}, "dispersion_cm-1": {"(ζ, 0, 0)": {"ζ = 0": [0, 0, 0, 64, 68, 82, 83, 93, 97, 103, 106, 109, 118, 121, 157, 162, 165, 177, 193, 202, 225, 227, 235, 240, 259, 274, 278, 293, 297, 316, 316, 375, 400, 424, 479, 524], "ζ = 1/4*": [23, 32, 41, 57, 72, 77, 82, 87, 98, 104, 106, 120, 127, 136, 153, 162, 169, 180, 194, 203, 223, 233, 235, 253, 253, 260, 282, 284, 306, 315, 333, 368, 390, 429, 479, 524], "ζ = 1/2": [-34, 34, 62, 67, 68, 74, 77, 84, 91, 106, 119, 128, 137, 137, 151, 162, 178, 185, 193, 202, 222, 240, 240, 253, 260, 261, 284, 288, 298, 307, 338, 348, 400, 432, 481, 524]}, "(0, ζ, 0)": {"ζ = 0": [0, 0, 0, 64, 68, 82, 83, 93, 97, 103, 106, 109, 118, 121, 157, 162, 165, 177, 193, 202, 225, 227, 235, 240, 259, 274, 278, 293, 297, 316, 316, 375, 400, 424, 479, 524], "ζ = 1/4*": [23, 30, 57, 62, 67, 76, 81, 86, 88, 97, 106, 121, 130, 134, 156, 161, 173, 184, 191, 209, 221, 229, 235, 246, 254, 262, 282, 291, 298, 310, 313, 357, 399, 435, 479, 524], "ζ = 1/2": [43, 55, 59, 60, 64, 65, 80, 87, 88, 106, 110, 125, 134, 134, 154, 158, 177, 183, 202, 206, 219, 233, 242, 247, 257, 263, 269, 284, 305, 309, 312, 332, 411, 432, 478, 523]}, "(0, 0, ζ)": {"ζ = 0": [0, 0, 0, 64, 68, 82, 83, 93, 97, 103, 106, 109, 118, 121, 157, 162, 165, 177, 193, 202, 225, 227, 235, 240, 259, 274, 278, 293, 297, 316, 316, 375, 400, 424, 479, 524], "ζ = 1/4*": [18, 23, 38, 58, 66, 73, 81, 87, 98, 101, 111, 118, 120, 130, 154, 162, 175, 178, 191, 201, 219, 223, 232, 243, 261, 266, 282, 288, 299, 310, 322, 372, 398, 426, 467, 538], "ζ = 1/2": [29, 34, 49, 55, 56, 75, 77, 84, 97, 104, 108, 122, 130, 137, 151, 168, 173, 182, 195, 204, 209, 213, 230, 245, 257, 273, 276, 286, 300, 308, 324, 369, 396, 428, 458, 548]}}, "density_of_states": {"bin_width_cm-1": 40, "percent_of_modes": [4, 13, 13, 12, 11, 10, 11, 10, 4, 3, 3, 3, 0, 3], "percent_imaginary": 0.8}, "mean_frequency_cm-1": null, "zero_point_energy_meV_per_atom": null, "vibrational_entropy_J_per_K_mol_atoms": null, "isochoric_heat_capacity_J_per_K_mol_atoms": null}, "structure": {"cell": {"a": 4.09, "b": 5.287, "c": 8.056, "alpha": 88.76, "beta": 89.77, "gamma": 87.23}, "sites": [["Ag", "2i", 0.4669, 0.4899, 0.2727], ["La", "1a", 0, 0, 0], ["Cu", "1b", 0, 0, 0.5], ["F", "2i", 0.0407, 0.3531, 0.8143], ["F", "2i", 0.0481, 0.1367, 0.288], ["F", "2i", 0.3591, 0.7601, 0.4723], ["F", "2i", 0.4995, 0.7683, 0.9421]], "relaxed_in": "r²SCAN", "starting_structure": "a calculated one from the Alexandria database"}, "ground_state": {"method": "r²SCAN", "program": "our DFT code", "energy_above_hull_meV_per_atom": 82, "magnetic_order": "ferrimagnetic", "kind_of_order_is_decided_in_this_method": false}, "notes_on_the_results": {"notes": ["There are imaginary modes at 3 of the 8 wavevectors that were calculated. The lowest calculated mode is 34i cm⁻¹ at q = (1/2, 0, 0). It has 47% of its kinetic energy on F, 33% on Cu and 20% on Ag. So in r²SCAN the crystal would distort at 0 K, but that functional can invent such a mode in a magnetic metal. In our test it gave a stable ferromagnet (hcp Co) a mode of about 250i cm⁻¹ in two codes, where PBEsol has a real one at 266 cm⁻¹.", "The sums over the modes don't count as values, since they need every mode to be real. With every imaginary mode, which is 0.8% of all, taken as a real one of the same size, the sums over the zone give a mean frequency of 206 cm⁻¹, a zero-point energy of 38.3 meV per atom, and at 298 K an entropy of 32.1 and a heat capacity of 22.5 J/(K·mol of atoms). The lowest gap in the spectrum runs from 412 to 423 cm⁻¹.", "It's calculated as a metal, without LO–TO splitting, so if the real crystal has a gap, the top of each band of modes may be too low.", "The remaining notes are on the crystal's structure and ground state.", "The ground state's Fermi level lies about 0.2 eV below a gap of about 1.2 eV, with 1 hole between them for every 12 atoms."]}, "run_times": {"this_property": ["Our DFT code, r²SCAN single point, 297 runs (spin-polarised): from 31 s (12 atoms, 384 k-points) to 8.7 min (24 atoms, 432 k-points) on 16 vCPUs, summing to 15 h.", "phonopy, phonon spectrum and thermal properties from given force constants (12 atoms): 3 s on 4 vCPUs (Intel Xeon).", "phonopy, phonon density of states from given force constants (12 atoms): 2 s on 4 vCPUs (Intel Xeon).", "phonopy, phonon dispersion from given force constants (12 atoms): 1 s on 4 vCPUs (Intel Xeon).", "Together these used 246 vCPU-hours."]}}